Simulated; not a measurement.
{"formula": "Ba2YHfO6", "space_group": "Fm-3m", "property": "magnetocrystalline anisotropy and orbital moments", "method": {"name": "r²SCAN with spin–orbit coupling, by second variation with a local stand-in for r²SCAN's exchange–correlation kernel in the spins' response", "program": "dft", "known_error": "On 20 ferromagnetic metals in our tests, given their measured structures and orders, it had the measured easy direction for 15 and the anisotropy constant within a factor of two for 10, but another order can reverse its sign."}, "notes": ["These values belong to the calculated collinear order, which may well not be the real one, and another order would have others.", "The finest k-mesh has 216 points, with 95 empty bands and a smearing of 0.1 eV.", "By its cubic symmetry the crystal has no anisotropy of second order.", "The remaining notes are on the crystal's structure and ground state.", "r²SCAN can give a metal moments that are too large, or that the real one lacks, and can choose the wrong order."], "caution": "The crystal's structure or ground state is in some doubt; see the notes after the results.", "structure": {"cell": {"a": 8.597}, "sites": [["Ba", "8c", 0.25, 0.25, 0.25], ["Y", "4a", 0, 0, 0], ["Hf", "4b", 0.5, 0.5, 0.5], ["O", "24e", 0.2589, 0, 0]], "relaxed_in": "r²SCAN", "starting_structure": "a calculated one from the Alexandria database"}, "values": {"anisotropy_constant_MJ_per_m3": null}, "ground_state": {"method": "r²SCAN", "program": "dft", "energy_above_hull_meV_per_atom": 88, "magnetic_order": "ferromagnetic"}, "notes_on_the_results": {"notes": ["None of the figures below is given as a value, since it is an oxide or a halide that comes out as a metal, which is often false and then spoils the anisotropy.", "Spin–orbit coupling is added to the collinear state by second variation. In r²SCAN the spin moments within atomic spheres are O 0.17 μB. The net spin moment gives μ₀M = 0.07 T.", "Orbital moments within atomic spheres, in second variation, with the spins along a, and positive where parallel to the atom's spin: O 0.005 μB.", "The remaining notes are on the crystal's structure and ground state.", "The crystal's carriers and moments are those of holes in its anions' p bands. A functional without exact exchange spreads such holes too far, and so can a hybrid on the same symmetric structure. A real crystal would probably trap them, on single anions or in bonds between two, and not be a magnetic metal."]}, "run_times": {"this_property": ["r²SCAN single point with force-theorem magnetic anisotropy (10 atoms, 6×6×6 k-mesh, spin-polarised): 42 s on 4 vCPUs (Intel Xeon)."]}}